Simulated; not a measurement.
{"formula": "BiTiNbO6", "space_group": "P1", "property": "electronic permittivity and Born charges", "method": {"name": "HSE06 perturbation theory, with the ions held, on the structure from r²SCAN", "program": "dft", "known_error": "In our tests of HSE06 on 19 crystals without moments, the electronic permittivity was typically 2% from the measured one, and at worst 35% too low."}, "notes": ["The indices and the reflectance, at normal incidence, hold well below the gap and above the vibrations, and the polarisability is by Clausius and Mossotti's relation. A single permittivity is a mean over directions, and the single index and the reflectance follow from the mean electronic permittivity. The principal indices are listed lowest first, and the birefringence is their spread.", "Tensors have x along a and y in the plane of a and b, and a Born tensor is that of the atom at its site's listed position, with a row for each direction of the field. An element's sites are numbered in the structure's order.", "The structure's stability wasn't tested in HSE06.", "The values leave out spin–orbit coupling.", "The remaining notes are on the crystal's structure and ground state.", "With spin–orbit coupling a gap in r²SCAN is usually too narrow, so it needn't be nearer the real one than the gap without."], "values": {"electronic_permittivity": 5.07, "refractive_index": 2.25, "principal_refractive_indices": [2.202, 2.243, 2.308], "birefringence": 0.106, "reflectance_below_the_gap": 0.148, "electronic_polarisability_Å3_per_formula_unit": 16.6, "electronic_permittivity_tensor": [[5.16, 0.21, -0.08], [0.21, 5.04, 0.02], [-0.08, 0.02, 5.01]], "born_charges_e": [{"site": "Bi1", "mean": 5.23, "tensor": [[4.64, -0.79, -0.03], [0.35, 5.73, -0.16], [-0.5, -0.58, 5.32]]}, {"site": "Bi2", "mean": 4.81, "tensor": [[4.35, -1.01, 0.04], [0.05, 5.11, -0.23], [-0.33, -0.47, 4.98]]}, {"site": "Ti1", "mean": 5.47, "tensor": [[6.27, 1.31, -0.32], [0.28, 5.0, 0.24], [-0.03, 0.44, 5.13]]}, {"site": "Ti2", "mean": 5.53, "tensor": [[6.08, 1.43, -0.2], [0.58, 5.07, 0.32], [0.18, 0.71, 5.44]]}, {"site": "Nb1", "mean": 6.51, "tensor": [[6.94, 0.92, -0.53], [0.13, 6.02, 0.14], [-0.17, 0.44, 6.58]]}, {"site": "Nb2", "mean": 6.62, "tensor": [[6.65, 1.18, -0.4], [0.26, 6.42, 0.47], [-0.11, 0.8, 6.78]]}, {"site": "O1", "mean": -2.87, "tensor": [[-2.03, -1.78, 0.34], [-1.55, -4.37, -0.67], [0.24, -0.72, -2.2]]}, {"site": "O2", "mean": -2.81, "tensor": [[-3.98, 0.15, -1.29], [0.09, -2.69, 0.68], [-1.08, 0.89, -1.76]]}, {"site": "O3", "mean": -2.87, "tensor": [[-2.45, 0.48, 0.78], [0.8, -2.2, -0.58], [0.67, -0.68, -3.96]]}, {"site": "O4", "mean": -2.94, "tensor": [[-2.22, 0.62, 1.13], [0.8, -1.87, -1.04], [1.08, -1.06, -4.73]]}, {"site": "O5", "mean": -2.92, "tensor": [[-4.03, 0.37, -1.33], [0.13, -2.94, 0.78], [-1.02, 1.08, -1.78]]}, {"site": "O6", "mean": -2.84, "tensor": [[-2.23, -1.59, 0.67], [-1.32, -3.61, -0.62], [0.48, -0.89, -2.67]]}, {"site": "O7", "mean": -2.77, "tensor": [[-2.67, -1.57, 1.1], [-1.49, -3.38, 0.5], [1.15, 0.41, -2.26]]}, {"site": "O8", "mean": -2.76, "tensor": [[-3.9, 0.11, -1.25], [0.06, -2.64, 0.67], [-1.39, 0.58, -1.74]]}, {"site": "O9", "mean": -2.81, "tensor": [[-2.39, 0.66, 0.57], [0.98, -1.8, -0.58], [0.39, -0.78, -4.26]]}, {"site": "O10", "mean": -2.9, "tensor": [[-2.27, 0.75, 0.92], [0.97, -1.83, -0.85], [0.78, -1.01, -4.6]]}, {"site": "O11", "mean": -2.9, "tensor": [[-3.98, 0.33, -1.4], [0.2, -2.9, 0.8], [-1.5, 0.73, -1.82]]}, {"site": "O12", "mean": -2.78, "tensor": [[-2.76, -1.56, 1.2], [-1.29, -3.13, 0.14], [1.16, 0.09, -2.46]]}]}, "structure": {"cell": {"a": 5.286, "b": 6.944, "c": 7.569, "alpha": 67.96, "beta": 69.97, "gamma": 81.75}, "sites": [["Bi", "1a", 0, 0, 0], ["Bi", "1a", 0.4645, 0.9902, 0.5027], ["Ti", "1a", 0.0103, 0.3565, 0.2367], ["Ti", "1a", 0.5243, 0.3655, 0.7208], ["Nb", "1a", 0.4336, 0.5996, 0.2819], ["Nb", "1a", 0.9295, 0.5887, 0.7968], ["O", "1a", 0.0111, 0.849, 0.7804], ["O", "1a", 0.1565, 0.6586, 0.1667], ["O", "1a", 0.1975, 0.3765, 0.9472], ["O", "1a", 0.2458, 0.5778, 0.5661], ["O", "1a", 0.2853, 0.2934, 0.3489], ["O", "1a", 0.4188, 0.1124, 0.739], ["O", "1a", 0.5664, 0.8641, 0.188], ["O", "1a", 0.6477, 0.6586, 0.6898], ["O", "1a", 0.7082, 0.4281, 0.4384], ["O", "1a", 0.7355, 0.5167, 0.0835], ["O", "1a", 0.7966, 0.2865, 0.8293], ["O", "1a", 0.8782, 0.0978, 0.3176]], "relaxed_in": "r²SCAN", "starting_structure": "a calculated one from the Materials Project"}, "ground_state": {"method": "r²SCAN", "program": "dft", "energy_above_hull_meV_per_atom": 10, "magnetic_order": "none"}, "notes_on_the_results": {"notes": ["The remaining notes are on the crystal's structure and ground state.", "Without spin–orbit coupling, a wide gap in r²SCAN of an oxide of Bi is typically within about 10% of the measured edge of absorption."]}, "run_times": {"this_property": ["HSE06 single point (18 atoms, 24 k-points): 36 s on 16 vCPUs (Intel Xeon).", "HSE06 DFPT permittivity and Born charges with their ground state (18 atoms, 24 k-points, further k-points of its own for the field's response): 3.9 min on 16 vCPUs (Intel Xeon).", "Together these used 71 vCPU-minutes."]}}